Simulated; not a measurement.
{"formula": "Hf5Co4Pt", "space_group": "P4/mmm", "property": "electric field gradients and quadrupole couplings", "method": {"name": "r²SCAN", "program": "dft", "known_error": "These runs use the DFT code's usual PAW data, as the ground state did."}, "notes": ["The gradients are for atoms at rest. Vzz is the tensor's principal value of largest size. A coupling is the size of eQVzz/h, for the isotope's tabulated quadrupole moment Q (Stone, IAEA, INDC(NDS)-0833, 2021). A site's number counts its element's sites in the structure's order.", "Spin–orbit coupling is left out, which can move the gradients at and beside Hf and Pt. In our tests it moved some heavy elements' by next to nothing, and Bi's in Bi₂Se₃ by over half.", "We haven't compared a gradient at Pt with measurement, so the known error doesn't cover it.", "The gradients are those of the magnetic state, whose order, uneven filling of the orbitals or slight distortion can give a site a gradient or an asymmetry that the structure's symmetry forbids. Where it makes a site's atoms differ, the largest is given. An NQR line leaves out the hyperfine field of that order, which would split it.", "The remaining notes are on the crystal's structure and ground state.", "r²SCAN puts the magnetic metals Cr, Fe and Co too low in energy beside many of their compounds, so one that has been made can seem unstable, most of all where that element is among its competing phases.", "r²SCAN can give a metal moments that are too large, or that the real one lacks, and can choose the wrong order."], "caution": "Some of these results are doubtful; see the notes after them.", "structure": {"cell": {"a": 3.198, "c": 16.056}, "sites": [["Hf", "1a", 0, 0, 0], ["Hf", "2g", 0, 0, 0.1958], ["Hf", "2g", 0, 0, 0.3923], ["Co", "2h", 0.5, 0.5, 0.0979], ["Co", "2h", 0.5, 0.5, 0.2945], ["Pt", "1d", 0.5, 0.5, 0.5]], "relaxed_in": "r²SCAN", "starting_structure": "a guess, made by putting other elements into a known structure and scaling its cell"}, "values": {"sites": {"Hf1": {"Vzz_1e21_V_per_m2": 0.82, "asymmetry": 0.0, "isotope": "177Hf", "quadrupole_coupling_size_MHz": 66.5, "highest_NQR_line_MHz": 14.3}, "Hf2": {"Vzz_1e21_V_per_m2": -0.63, "asymmetry": 0.0, "isotope": "177Hf", "quadrupole_coupling_size_MHz": 51.3, "highest_NQR_line_MHz": 11.0}, "Hf3": {"Vzz_1e21_V_per_m2": 1.9, "asymmetry": 0.0, "isotope": "177Hf", "quadrupole_coupling_size_MHz": 155, "highest_NQR_line_MHz": 33.3}, "Co1": {"Vzz_1e21_V_per_m2": -0.62, "asymmetry": 0.0, "isotope": "59Co", "quadrupole_coupling_size_MHz": 6.32, "highest_NQR_line_MHz": 1.35}, "Co2": {"Vzz_1e21_V_per_m2": 0.71, "asymmetry": 0.0, "isotope": "59Co", "quadrupole_coupling_size_MHz": 7.25, "highest_NQR_line_MHz": 1.55}, "Pt": {"Vzz_1e21_V_per_m2": -15.3, "asymmetry": 0.0, "Vzz_axis": "along c"}}}, "ground_state": {"method": "r²SCAN", "program": "dft", "energy_above_hull_meV_per_atom": 46, "magnetic_order": "antiferromagnetic"}, "notes_on_the_results": {"notes": ["At Pt, a coarser mesh of k-points changes the gradient by 5%.", "By Löwdin's projections in the DFT code, Pt's d orbitals hold 8.89 electrons, and dxy + dx²−y² − (dxz + dyz)/2 − dz² is +0.06, with z along the axis of Vzz. These counts move charge from anions to cations, so they compare only between sites with like neighbours, and to about 0.03 electron. A positive imbalance makes Vzz more positive, but uneven p orbitals, which aren't counted, often outweigh it.", "The gradient at Pt is what is left of large parts that cancel.", "At Hf1, Hf2, Hf3, Co1 and Co2, a coarser mesh of k-points may change the gradient by up to a quarter, or by 0.04 × 10²¹ V/m² where it is small."]}, "run_times": {"this_property": ["r²SCAN single point with electric field gradients (20 atoms, 578 k-points, spin-polarised): 4.7 min on 16 vCPUs (Intel Xeon).", "r²SCAN single point with electric field gradients on a coarser k-mesh as a check (20 atoms, 256 k-points, spin-polarised): 4.0 min on 16 vCPUs (Intel Xeon).", "r²SCAN single point (20 atoms, 256 k-points, spin-polarised): 52 s on 16 vCPUs (AMD EPYC).", "Together these used 2.5 vCPU-hours."]}}